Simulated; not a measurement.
{"property": "XPS core-level shifts at a defect", "host": "monoclinic ZrO₂", "formula": "ZrO2", "space_group": "P2_1/c", "defect": "La on a site of Zr next to a vacancy of O", "symbol": "La_Zr–v_O(-1)", "charge": -1, "series": ["Core-level shifts of the host's atoms around a guest on a site of Zr next to a vacancy of O in monoclinic ZrO₂"], "method": "Every value is calculated by DFT, and not measured, in the plane-wave PAW program VASP 6.6.1. The cell has 144 sites, on a lattice from r²SCAN in our DFT code, with one mean-value k-point, a cutoff of 410 eV and the PAW files La, O and Zr_sv. The start is the lowest state of this charge in an earlier search of many sites, shapes and spins, in r²SCAN and HSE06. Its relaxation is in the meta-GGA r²SCAN, as a closed shell. That state's bonds, charges and core levels are used to choose at most three atoms, within 5.5 Å of the defect. On that structure, r²SCAN, the screened hybrid HSE06 and the GGA PBEsol give each one's binding energy as the difference of two total energies (ΔSCF), without and with a whole core hole. Its electron leaves the cell, the valence electrons relax, and the atoms and the other core electrons are held. The hole has no spin, and there is no spin–orbit coupling. Such an energy holds a constant of the PAW file, so only its shift is given, from a reference in the same supercell. Our own code aligns each cell with the perfect one by its far atoms' core levels, and takes out the potential of a charged defect's images, as Kumagai and Oba's point charges (Phys. Rev. B 89, 195205) in the crystal's calculated static permittivity. Bader charges are from critic2, with the smooth valence density summed in the whole density's basins, so they can differ from all-electron ones. The warm-ups start from neutral atoms' density, which in a charged cell draws a harmless warning from VASP's mixer (BRMIX).", "definitions": "A positive shift is to a higher binding energy. It's that between two peaks of one sample, with one Fermi level, in the limit of few defects. A defect that moves the Fermi level also moves all the peaks together, which isn't counted. A charged defect's own potential is counted, with no screening by free carriers or by a nearby defect of the other sign. The initial-state part is from the Kohn–Sham core level in the ground state, and the screening part is the rest, which is negative where the electrons screen the hole better than at the reference. The final state is the one that an SCF with a closed shell reached, and there are no satellites, widths or intensities. Few atoms lie beside a dilute defect, so a shift doesn't show that its peak could be seen. A small v is a vacancy.", "lab_check": "This method missed its lab check, whose mark was a mean miss of 25%. On 36 shifts of a host's atom with one or two known bonds changed, r²SCAN's mean miss was 0.63 eV, or 56% of the measured shifts' mean size (59% in HSE06 and 52% in PBEsol). Of the 34 that were measured at 0.3 eV or more, it gave 33 the right sign and 1 almost no shift, but it gave the smaller shift of Si–H in silicon the wrong sign. All are lines of O, C, Si, Ge or As, so no metal's line was checked, and none was measured at a lone defect in a bulk crystal. They are of the same bond at a surface, at an interface or in a film, where its strain, screening and charge differ. Our shift was too large in 13 of the 14 where our defect was charged (mostly O–H), and too small in 15 of the 22 where it was neutral. On 6 shifts between two forms of a guest, mostly in heavily doped or implanted samples, r²SCAN's mean miss was 2.55 eV (89%), with every sign right. Most of that miss is from two shifts in SiO₂ between forms of opposite charge, which it made about 2.5 times too large.", "known_error": "In our tests in r²SCAN, a cell about twice as large moved 35 shifts at 16 charged defects by a mean 0.02 eV (1.5% of their mean size) and at most 0.08, and 12 shifts at 6 neutral ones by a mean 0.04 eV (6%) and at most 0.15, at a deep defect in silicon. A cutoff of 600 eV with harder PAW files for the light elements moved 20 shifts by a mean 0.01 eV (0.7%). Like atoms' core levels in the perfect cells differ by up to 0.04 eV, and mostly by under 0.01, so a shift of under 0.1 eV means little. Searching 61 defects again, with three times the random moves, found a lower state at 7 of their 183 stable charges (4%).", "notes": ["Any electrons in the empty site are counted in its neighbours' Bader charges, and can be shared out unevenly among like atoms, so only their sum is reliable.", "La's own line isn't given, as charge that falls into its 4f shell splits that line."], "lines": [{"line": "O 1s", "atom": "O4", "which": "the O whose bonds the defect changes most, or one of several such, which is on or near a site of its own, 2.3 Å from the nearest part of the defect", "neighbours_in_r²SCAN": "2 Zr at 1.99 to 2.10 Å and 1 La at 2.25 Å", "Bader_charge_in_r²SCAN_e": -1.29, "against": "the line of O on the same kind of site in the perfect crystal", "shift_eV": {"r²SCAN": -0.5, "HSE06": -0.54, "PBEsol": -0.47}, "shift_from_the_mean_line_of_all_its_sites_eV": {"r²SCAN": -0.73, "HSE06": -0.79, "PBEsol": -0.69}, "agreement_between_methods": "The three methods agree on the sign. They span 0.07 eV, or 14% of their mean size.", "parts_in_r²SCAN_eV": {"initial_state": -0.51, "screening": 0.01}, "alignment_and_images_included_in_r²SCAN_eV": -0.11, "reference_sites_in_r²SCAN": [{"share": 0.5, "neighbours": "4 Zr at 2.15 to 2.27 Å", "Bader_charge_e": -1.36, "shift_from_the_mean_eV": 0.22}, {"is_this_atom's": true, "share": 0.5, "neighbours": "3 Zr at 2.05 to 2.16 Å", "Bader_charge_e": -1.3, "shift_from_the_mean_eV": -0.22}]}, {"line": "Zr 3d", "atom": "Zr2", "which": "the Zr whose bonds the defect changes most, or one of several such, which is on or near a site of its own, 2.0 Å from the nearest part of the defect", "neighbours_in_r²SCAN": "6 O at 2.10 to 2.36 Å", "Bader_charge_in_r²SCAN_e": 2.1, "against": "the line of Zr in the perfect crystal", "shift_eV": {"r²SCAN": -1.22, "HSE06": -1.38, "PBEsol": -1.01}, "agreement_between_methods": "The three methods agree on the sign. They span 0.37 eV, or 31% of their mean size.", "parts_in_r²SCAN_eV": {"initial_state": -0.55, "screening": -0.67}, "alignment_and_images_included_in_r²SCAN_eV": -0.11, "reference_sites_in_r²SCAN": [{"neighbours": "7 O at 2.05 to 2.27 Å", "Bader_charge_e": 2.66}]}, {"line": "Zr 3d", "atom": "Zr3", "which": "of the Zr at and around the defect, the one with the largest initial-state shift, which is on or near a site of its own, 2.2 Å from the nearest part of the defect", "neighbours_in_r²SCAN": "6 O at 2.05 to 2.31 Å", "Bader_charge_in_r²SCAN_e": 2.2, "against": "the line of Zr in the perfect crystal", "note": "With the hole the far atoms feel only part of the charge that they do of a hole in the perfect crystal (69% in r²SCAN and 70% in PBEsol). So some charge may have fallen towards that hole, or another final state may lie close by, and this shift is less sure.", "shift_eV": {"r²SCAN": -1.5, "HSE06": -1.66, "PBEsol": -1.33}, "agreement_between_methods": "The three methods agree on the sign. They span 0.33 eV, or 22% of their mean size.", "parts_in_r²SCAN_eV": {"initial_state": -0.86, "screening": -0.64}, "alignment_and_images_included_in_r²SCAN_eV": -0.11, "reference_sites_in_r²SCAN": [{"neighbours": "7 O at 2.05 to 2.27 Å", "Bader_charge_e": 2.66}]}], "structure_in_r²SCAN": {"shape": "One La lies 0.31 Å from a 7-fold site of Zr, with 7 O at 2.25 to 3.11 Å. A 3-fold site of O is empty, 1.79 Å from the La. The empty site of O is of kind 2 of 2, which has 3 Zr at 2.05 to 2.16 Å in the perfect crystal.", "largest_force_eV_per_Å": 0.03, "triplet_above_the_closed_shell_at_this_structure_and_k_point_eV": 0.54, "nearest_and_most_shifted_atoms": {"columns": "atom, x, y and z (Å from the defect's middle), Bader charge (e), and initial-state shift (eV; O 1s and Zr 3d) from its own site in the perfect crystal, or for one of the defect's own atoms from its reference", "rows": ["La1 0.755 -0.448 0.183 +1.97 –", "Zr2 -1.967 1.925 0.437 +2.10 -0.55", "Zr3 -1.571 -0.193 -2.170 +2.20 -0.86", "O4 -0.256 -2.340 0.867 -1.29 -0.51", "O5 1.819 0.989 1.649 -1.34 -0.33", "O6 0.130 -1.304 -1.933 -1.30 -0.43", "O7 2.173 1.036 -1.145 -1.35 -0.26", "O8 -1.026 1.095 2.214 -1.34 +0.09", "O9 2.150 -1.740 1.848 -1.35 -0.42", "O10 2.586 -1.786 -0.943 -1.35 -0.44", "O11 -3.113 0.937 -1.136 -1.38 +0.01", "O12 -0.168 2.963 0.730 -1.33 -0.06", "O13 -0.337 1.337 -2.783 -1.32 -0.04", "O14 -2.628 -1.806 -0.894 -1.37 -0.14", "O15 -3.493 0.848 1.508 -1.37 -0.05", "Zr16 0.532 -2.857 2.748 +2.65 -0.27", "O17 4.106 1.254 2.423 -1.30 -0.33"]}, "primitive_cell_Å": ["5.1534 0.0000 -0.0098", "0.0000 5.2249 0.0000", "-0.8617 0.0000 5.2606"], "supercell_matrix": [[-1, -2, -1], [1, -2, 1], [-2, 1, 1]], "nearest_image_Å": 12.5}, "run_times": ["r²SCAN relaxation in VASP, with core levels and a triplet's single point (143 atoms): 993 s on 16 vCPUs (AMD EPYC).", "r²SCAN relaxation of the perfect cell in VASP, with core levels and Bader charges (144 atoms): 405 s on 16 vCPUs (AMD EPYC).", "r²SCAN single point in VASP, and its Bader charges in critic2, 2 runs (143 to 144 atoms): 236 to 312 s each on 16 vCPUs (AMD EPYC).", "r²SCAN single points without a core hole and with each, in VASP, from a semilocal warm-up, 3 runs (143 to 144 atoms): 577 to 1,053 s each on 16 vCPUs (AMD EPYC, Intel Xeon).", "HSE06 single point without a core hole, in VASP, from a semilocal warm-up, 2 runs (143 to 144 atoms): 1,351 to 1,470 s each on 16 vCPUs (AMD EPYC).", "HSE06 single point with a core hole, in VASP, from a semilocal warm-up, 6 runs (143 to 144 atoms): 1,145 to 1,628 s each on 16 vCPUs (AMD EPYC, Intel Xeon).", "PBEsol single points without a core hole and with each, in VASP, from a semilocal warm-up, 3 runs (143 to 144 atoms): 239 to 979 s each on 16 vCPUs (AMD EPYC).", "PBEsol single point without a core hole, in VASP, from a semilocal warm-up (144 atoms): 140 s on 16 vCPUs (AMD EPYC)."]}